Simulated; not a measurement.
{"material": "amorphous Si₆₆Al₁₈La₁₆ oxynitride with 59% N", "family": "silicate glasses and oxynitrides", "design": {"base": "Si", "second": "La", "second_percent": 16, "third": "Al", "third_percent": 18, "fourth": null, "fourth_percent": 0, "nitrogen": 59}, "nominal_atomic_percent": {"Al": 7.46, "La": 6.63, "N": 34.55, "O": 24.01, "Si": 27.35}, "method": "One cell of this glass, which learned potentials quenched from the melt and DFT then relaxed. One cell's values scatter about the glass's. Springs kept the hot anions from pairing. So fast a quench leaves more disorder than a real glass has, and the composition may really crystallise or unmix. VASP then calculated the cells in r²SCAN+rVV10 at one k-point, without spin. A cell counts as relaxed if no force is over 0.15 eV/Å. A learned potential proposes how the ions follow a strain or a field, and directions in which it slides are pinned. That can leave one cell's modulus a fifth too high. The moduli are Voigt's averages, an upper bound. Neighbours are counted within 1.32 times the cation's usual distance to its three nearest anions, and their means are over the cations. The mean bond length averages each kind of bond's median. The formation energy is from the elements' crystals and molecules, whose runs had their own cutoff and k-meshes, with no correction. ε∞ and the Born charges are plain r²SCAN's. The spectrum is VASP's r²SCAN+U, with a U of 3 eV on La's 4f shell, in Dudarev's form. It is of independent electrons on a 2×2×2 mesh, with the empty bands raised by HSE06's shift from r²SCAN+U's levels. Tauc's line is fitted where α is 30,000 to 200,000 per cm, and no gap is given where it ends well below the cells' lowest transitions. The index is at 633 nm, from ε∞ in a finite field, with that spectrum's dispersion.", "check_against_measurements": {"summary": "Against measurements on dense films and bulk glasses of oxides and oxynitrides, this method's mean error, and its root-mean-square error in a change, were: density 1% low and 5% (45 cases); Young's modulus 18% low and 21% (29 cases); index 1% high and 3% (34 cases); dielectric constant κ 3% low and 37% (76 cases); Tauc gap 13% low and 23% (31 cases, and 1 with no value). Over amorphous materials of all sorts, they were 1% high and 2% for 50 bond lengths, and 1% high and 13% for 53 coordination numbers. No formation energy or thermal conductivity was compared. Those cases had no U on La, so the Tauc gap and the index with it haven't been compared with measurements.", "properties": {"density": {"bar": "met", "least_change_taken_as_resolved": "12%"}, "Young's modulus": {"bar": "missed, with an error in a change of 21% (23% among films), against a bar of 11% and 64% for predicting no change", "least_change_taken_as_resolved": "26%"}, "refractive index": {"bar": "missed, with an error in a change of 4.1% among films, against a bar of 3.5% and 19% for predicting no change", "least_change_taken_as_resolved": "7%"}, "dielectric constant κ": {"bar": "missed, with an error in a change of 37% (45% among films), against a bar of 15% and 90% for predicting no change", "least_change_taken_as_resolved": "45%"}, "Tauc gap": {"bar": "missed, with an error in a change of 23%, against a bar of 9% and 39% for predicting no change", "least_change_taken_as_resolved": "26%"}, "mean bond length": {"bar": "missed, with an error in a change of 2.7% among films, against a bar of 2% and 22% for predicting no change", "least_change_taken_as_resolved": "4%"}, "mean coordination number": {"bar": "missed, with an error in a change of 13% (15% among films), against a bar of 10% and 69% for predicting no change", "least_change_taken_as_resolved": "17%"}}}, "atoms_in_the_cell": {"Al": 7, "La": 7, "N": 34, "O": 24, "Si": 27}, "density_g_per_cm3": 3.793, "youngs_modulus_gpa": 151.89, "mean_coordination": 4.634, "mean_bond_length_angstrom": 1.984, "formation_energy_ev_per_atom": -2.001, "static_dielectric_constant": 10.825, "refractive_index": 1.962, "tauc_gap_ev": 4.442, "bulk_modulus_gpa": 115.034, "shear_modulus_gpa": 59.335, "electronic_dielectric_constant": 3.74, "hse06_gap_between_levels_at_gamma_ev": 3.894, "failures": [], "structure_from_the_learned_potential": {"cubic_cell_side_angstrom": 10.681, "positions_angstrom": {"Al": [[5.418, 6.049, 6.169], [3.53, 8.979, 5.235], [1.956, 3.937, 3.479], [5.016, 7.742, 3.347], [0.163, 4.822, 7.991], [7.401, 4.673, 1.584], [2.682, 9.342, 2.126]], "La": [[5.804, 10.319, 0.674], [8.738, 7.25, 6.908], [1.065, 6.345, 0.615], [7.152, 10.645, 4.429], [3.13, 3.454, 0.389], [9.685, 2.431, 10.438], [8.172, 3.172, 6.403]], "N": [[2.985, 6.227, 7.378], [2.412, 0.511, 1.777], [6.595, 3.366, 2.684], [1.222, 1.064, 6.624], [7.074, 4.274, 10.399], [1.303, 5.037, 9.418], [9.545, 6.374, 4.837], [0.498, 10.369, 4.705], [3.614, 3.037, 2.98], [3.101, 8.524, 0.593], [4.944, 1.979, 10.04], [4.83, 7.503, 5.158], [2.153, 8.88, 6.389], [8.984, 4.905, 8.211], [10.093, 0.602, 1.335], [4.35, 4.458, 6.068], [4.153, 1.76, 7.297], [6.824, 9.733, 9.06], [1.086, 10.116, 10.172], [7.106, 5.577, 5.674], [2.202, 1.993, 9.217], [8.311, 8.657, 0.98], [5.651, 2.004, 4.998], [0.49, 6.529, 6.866], [1.828, 5.311, 4.753], [7.598, 7.035, 9.38], [5.706, 7.53, 7.556], [6.352, 8.819, 2.835], [3.069, 0.83, 4.622], [3.487, 5.91, 10.442], [7.686, 6.246, 2.707], [10.442, 9.381, 7.483], [4.935, 10.043, 5.911], [9.09, 9.149, 3.227]], "O": [[9.288, 0.133, 9.356], [10.077, 8.154, 9.765], [0.882, 9.206, 2.133], [7.544, 1.751, 9.512], [9.17, 5.978, 0.163], [4.962, 1.023, 2.64], [8.888, 3.49, 1.725], [5.413, 7.967, 10.385], [4.562, 6.702, 2.016], [3.695, 10.326, 9.269], [1.486, 4.488, 1.855], [3.897, 4.129, 8.676], [10.529, 2.885, 8.123], [1.029, 2.519, 4.084], [8.613, 1.686, 4.054], [6.202, 3.405, 7.97], [1.763, 3.771, 6.948], [3.555, 8.876, 3.468], [7.334, 8.803, 5.811], [8.682, 4.087, 4.199], [2.028, 8.036, 8.927], [0.848, 7.75, 4.13], [7.579, 0.457, 1.792], [7.858, 0.871, 7.063]], "Si": [[4.642, 3.423, 7.362], [8.749, 7.579, 10.487], [0.854, 10.028, 6.421], [2.71, 4.965, 6.18], [3.741, 1.294, 8.934], [2.912, 5.459, 8.92], [4.471, 1.008, 5.758], [8.875, 10.182, 1.763], [6.313, 8.116, 8.991], [2.552, 9.289, 9.829], [0.493, 6.402, 5.078], [8.105, 5.375, 9.529], [6.321, 2.89, 9.58], [7.78, 7.983, 2.549], [4.221, 7.178, 0.518], [5.301, 2.623, 3.445], [8.132, 5.659, 4.335], [3.35, 1.306, 2.976], [8.235, 2.922, 3.134], [0.064, 9.1, 3.672], [5.778, 8.571, 6.209], [10.44, 9.651, 9.106], [1.364, 2.317, 7.771], [7.793, 0.304, 8.555], [0.907, 10.662, 1.107], [1.381, 1.192, 4.912], [1.834, 7.516, 7.352]]}}, "structure_relaxed_by_dft": {"cubic_cell_side_angstrom": 10.676, "positions_angstrom": {"Al": [[5.418, 6.039, 6.149], [3.535, 8.996, 5.238], [1.963, 3.943, 3.473], [5.006, 7.741, 3.352], [0.144, 4.806, 7.996], [7.425, 4.677, 1.565], [2.683, 9.354, 2.138]], "La": [[5.794, 10.305, 0.669], [8.725, 7.244, 6.928], [1.04, 6.359, 0.622], [7.153, 10.637, 4.417], [3.148, 3.462, 0.4], [9.698, 2.433, 10.409], [8.087, 3.171, 6.371]], "N": [[2.954, 6.226, 7.382], [2.425, 0.532, 1.773], [6.621, 3.387, 2.694], [1.233, 1.065, 6.629], [7.042, 4.262, 10.393], [1.282, 5.044, 9.425], [9.525, 6.391, 4.844], [0.505, 10.37, 4.71], [3.629, 3.052, 2.997], [3.133, 8.549, 0.603], [4.945, 1.955, 10.034], [4.82, 7.503, 5.161], [2.158, 8.881, 6.393], [8.96, 4.874, 8.202], [10.095, 0.621, 1.343], [4.33, 4.46, 6.067], [4.135, 1.767, 7.298], [6.818, 9.718, 9.041], [1.083, 10.104, 10.172], [7.096, 5.532, 5.651], [2.191, 1.99, 9.24], [8.314, 8.655, 0.963], [5.668, 2.014, 5.008], [0.471, 6.53, 6.871], [1.81, 5.306, 4.755], [7.591, 7.016, 9.367], [5.712, 7.502, 7.542], [6.349, 8.807, 2.825], [3.084, 0.825, 4.627], [3.461, 5.92, 10.443], [7.72, 6.241, 2.689], [10.435, 9.362, 7.481], [4.949, 10.043, 5.917], [9.088, 9.152, 3.214]], "O": [[9.284, 0.121, 9.355], [10.071, 8.127, 9.744], [0.888, 9.215, 2.137], [7.538, 1.745, 9.479], [9.146, 5.953, 0.167], [4.98, 1.036, 2.644], [8.907, 3.487, 1.705], [5.419, 7.94, 10.376], [4.554, 6.695, 2.023], [3.687, 10.316, 9.241], [1.488, 4.471, 1.842], [3.88, 4.136, 8.683], [10.519, 2.865, 8.144], [1.061, 2.513, 4.068], [8.626, 1.674, 4.033], [6.178, 3.41, 7.971], [1.733, 3.772, 6.955], [3.557, 8.883, 3.474], [7.335, 8.782, 5.797], [8.72, 4.09, 4.191], [2.033, 8.035, 8.932], [0.839, 7.749, 4.133], [7.574, 0.459, 1.765], [7.864, 0.864, 7.046]], "Si": [[4.618, 3.429, 7.36], [8.736, 7.567, 10.471], [0.855, 10.025, 6.429], [2.692, 4.965, 6.183], [3.732, 1.294, 8.937], [2.884, 5.466, 8.922], [4.483, 1.012, 5.764], [8.881, 10.185, 1.742], [6.309, 8.1, 8.978], [2.552, 9.286, 9.833], [0.48, 6.403, 5.089], [8.081, 5.355, 9.517], [6.314, 2.876, 9.576], [7.783, 7.982, 2.538], [4.215, 7.178, 0.523], [5.324, 2.638, 3.449], [8.134, 5.654, 4.321], [3.36, 1.319, 2.985], [8.262, 2.926, 3.125], [0.059, 9.104, 3.676], [5.774, 8.562, 6.211], [10.44, 9.636, 9.106], [1.36, 2.309, 7.786], [7.794, 0.297, 8.544], [0.911, 0.004, 1.108], [1.393, 1.19, 4.917], [1.816, 7.522, 7.353]]}}, "run_times": ["melt and quench on the learned potential PET-MAD-S 1.6 (with VASP's single points, to correct its pressure), 6 runs (94 to 101 atoms): 7,857 to 9,629 s each on 4 vCPUs (AMD EPYC).", "r²SCAN+rVV10 relaxation in VASP, 6 runs (94 to 101 atoms): 279 to 1,200 s each on 16 vCPUs (AMD EPYC, Intel Xeon).", "r²SCAN response to a field in VASP, 4 runs (94 to 99 atoms): 1,143 to 1,733 s each on 16 vCPUs (AMD EPYC).", "r²SCAN+rVV10 force constants in VASP, 4 runs (94 to 99 atoms): 530 to 850 s each on 16 vCPUs (AMD EPYC).", "r²SCAN+rVV10 elastic constants in VASP, 6 runs (94 to 101 atoms): 706 to 1,287 s each on 16 vCPUs (AMD EPYC, Intel Xeon).", "HSE06 levels in VASP, 4 runs (94 to 99 atoms): 148 to 177 s each on 16 vCPUs (AMD EPYC, Intel Xeon).", "r²SCAN+U levels in VASP, 4 runs (94 to 99 atoms): 139 to 204 s each on 4 vCPUs (AMD EPYC).", "r²SCAN+U optical spectrum in VASP, 4 runs (94 to 99 atoms): 506 to 809 s each on 16 vCPUs (AMD EPYC, Intel Xeon)."]}